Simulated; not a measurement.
{"formula": "Li6Gd2UN6", "space_group": "P-31m", "property": "Bader charges", "method": {"name": "r²SCAN, with Bader's analysis of the density", "program": "our DFT code", "known_error": "In our tests on over 100 crystals, our DFT code's and VASP's mean charges of an element differed by 0.01 e in the median, and by about 0.3 e at most, in perchlorates, where our DFT code's match a calculation with all the electrons."}, "notes": ["A Bader charge is not an oxidation state: in a salt it's usually smaller, and in an alloy it also counts how the atoms share the space.", "Our own script averages the atoms' charges, and gives any maximum of the density on a bond between two like atoms of a non-metal or metalloid to those atoms.", "The values leave out spin–orbit coupling.", "The remaining notes are on the crystal's structure and ground state.", "In our tests against measurement, r²SCAN bound U₂N₃ too strongly, by 0.12 to 0.15 eV per atom, though it had UN's formation energy right.", "The gap in r²SCAN is typically 20 to 30% too narrow, by our tests.", "With spin–orbit coupling a gap in r²SCAN is usually too narrow, so it needn't be nearer the real one than the gap without.", "r²SCAN can choose the wrong magnetic order, or give one to a crystal that really has none."], "caution": "The crystal's structure or ground state is in some doubt; see the notes after the results.", "values": {"mean_charges_e": {"Li": 0.85, "Gd": 1.86, "U": 2.42, "N": -1.88}, "mean_basin_volumes_Å3": {"Li": 3.2, "Gd": 15.1, "U": 15.1, "N": 18.2}}, "structure": {"cell": {"a": 6.059, "c": 5.453}, "sites": [["Li", "6k", 0.3248, 0, 0.3949], ["Gd", "2c", "1/3", "2/3", 0], ["U", "1a", 0, 0, 0], ["N", "6k", 0.3065, 0, 0.7737]], "relaxed_in": "r²SCAN", "starting_structure": "a calculated one, made by putting other elements into a structure from the Materials Project or the Crystallography Open Database and relaxing it with the learned potential PET-OMat"}, "ground_state": {"method": "r²SCAN", "program": "our DFT code", "energy_above_hull_meV_per_atom": 0, "magnetic_order": "antiferromagnetic", "kind_of_order_is_decided_in_this_method": false}, "notes_on_the_results": {"notes": ["The remaining notes are on the crystal's structure and ground state.", "The magnetic order is undecided, since the lowest states are too close to rank with confidence.", "The gap depends on the order: in r²SCAN and on the same k-points, another state, with a net moment of 14.0 μB per formula unit, has a gap that is 0.13 eV narrower."]}, "run_times": {"this_property": ["Our DFT code, r²SCAN single point with Bader charges (30 atoms, 144 k-points, spin-polarised): 41 s on 16 vCPUs (Intel Xeon)."]}}